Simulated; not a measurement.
{"formula": "NbV5(PO4)6", "space_group": "P1", "property": "magnetic ground state among collinear orders", "method": {"name": "r²SCAN+U (U = 1 eV on V)", "program": "dft", "known_error": "On oxides and halides with a U in our tests, it told rightly whether a magnet has a net moment or is an antiferromagnet in 158 of 184, missed measured ordered moments by 0.3 μB on average, and gave an order to 10 of 11 that really have none. Its competing phases and elements may have used any of our builds. Put on one zero, their energies agreed within 0.13 meV per atom in nine of ten, but about one magnetic run in fifty ended in another state."}, "notes": ["The moments are spins alone, and a site's is that within a sphere whose radius is about 0.4 of its atom's shortest bond.", "A label such as V1 counts that element's sites, in the structure's order.", "In our tests on oxides, the gap in r²SCAN with a U missed measured ones by 0.5 eV on average, and was about as often too wide as too narrow.", "With a U, an order of the d orbitals can distort a crystal far more than it really does."], "caution": "Some of these results are doubtful; see the notes after them.", "structure": {"cell": {"a": 8.506, "b": 8.519, "c": 8.565, "alpha": 60.5, "beta": 60.68, "gamma": 60.69}, "sites": [["Nb", "1a", 0, 0, 0], ["V", "1a", 0.1444, 0.1447, 0.1454], ["V", "1a", 0.2839, 0.2876, 0.2855], ["V", "1a", 0.5007, 0.5034, 0.5041], ["V", "1a", 0.6437, 0.6443, 0.645], ["V", "1a", 0.7849, 0.7817, 0.785], ["P", "1a", 0.1023, 0.6807, 0.3968], ["P", "1a", 0.1865, 0.5944, 0.8907], ["P", "1a", 0.3977, 0.1036, 0.6822], ["P", "1a", 0.5931, 0.8906, 0.1877], ["P", "1a", 0.6807, 0.3965, 0.1041], ["P", "1a", 0.8901, 0.1865, 0.5951], ["O", "1a", 0.0304, 0.6409, 0.8234], ["O", "1a", 0.0523, 0.2046, 0.4032], ["O", "1a", 0.0811, 0.8826, 0.2336], ["O", "1a", 0.1333, 0.7571, 0.963], ["O", "1a", 0.1442, 0.533, 0.3202], ["O", "1a", 0.2005, 0.4022, 0.0517], ["O", "1a", 0.2347, 0.0792, 0.8842], ["O", "1a", 0.2588, 0.6492, 0.4557], ["O", "1a", 0.3234, 0.1468, 0.5339], ["O", "1a", 0.3805, 0.5928, 0.7354], ["O", "1a", 0.4004, 0.0526, 0.2064], ["O", "1a", 0.455, 0.2598, 0.6552], ["O", "1a", 0.5309, 0.3244, 0.1415], ["O", "1a", 0.555, 0.9061, 0.7005], ["O", "1a", 0.5893, 0.7329, 0.3823], ["O", "1a", 0.6378, 0.828, 0.0314], ["O", "1a", 0.6516, 0.451, 0.2605], ["O", "1a", 0.6998, 0.5539, 0.9066], ["O", "1a", 0.7332, 0.3809, 0.5918], ["O", "1a", 0.7566, 0.9616, 0.1375], ["O", "1a", 0.8278, 0.0286, 0.6381], ["O", "1a", 0.8835, 0.2338, 0.0784], ["O", "1a", 0.9061, 0.6969, 0.5525], ["O", "1a", 0.9615, 0.1341, 0.7581]], "relaxed_in": "r²SCAN+U (U = 1 eV on V)", "starting_structure": "a calculated one from the Materials Project"}, "values": {"magnetic_order": "ferrimagnetic", "kind_of_order_is_decided_in_this_method": false, "net_moment_μB_per_formula_unit": 2.0, "magnetisation_T": 0.052, "site_moments_μB": {"Nb": 0.03, "V1": 2.27, "V2": -1.5, "V3": 1.51, "V4": -2.31, "V5": 1.49}, "list_of_orders": [{"order": "spins opposed in all of the V4–V5 pairs at 2.95 Å, none of the V1–V5 pairs at 4.97 Å, half of the V1–V3 pairs at 4.98 Å and 1/3 of the V2–V4 pairs at 4.99 Å", "energy_meV_per_magnetic_atom": -24}, {"order": "spins opposed in all of the V4–V5 pairs at 2.95 Å, none of the V1–V5 pairs at 4.97 Å, all of the V1–V3 pairs at 4.98 Å and all of the V2–V4 pairs at 4.99 Å", "energy_meV_per_magnetic_atom": -23}, {"order": "spins opposed in all of the V4–V5 pairs at 2.95 Å, all of the V1–V5 pairs at 4.97 Å, none of the V1–V3 pairs at 4.98 Å and 1/3 of the V2–V4 pairs at 4.99 Å", "energy_meV_per_magnetic_atom": -23}, {"order": "the ground state's order (spins opposed in all of the V4–V5 pairs at 2.95 Å, none of the V1–V5 pairs at 4.97 Å, none of the V1–V3 pairs at 4.98 Å and none of the V2–V4 pairs at 4.99 Å)", "energy_meV_per_magnetic_atom": -23}, {"order": "parallel spins", "energy_meV_per_magnetic_atom": 0}]}, "ground_state": {"method": "r²SCAN+U", "program": "dft", "energy_above_hull_meV_per_atom": 20}, "notes_on_the_results": {"notes": ["By their coarse meshes of k-points, the list's energies can be several meV off.", "The crystal's structure is within 0.1 Å of space group R3.", "The crystal's relaxation began in space group R3 with 36 atoms in the primitive cell, and didn't keep that symmetry.", "The magnetic order is undecided, since the lowest states are too close to rank with confidence. One of them has opposed spins and no net moment, and the values are for another. Spins are opposed in all of the V4–V5 pairs at 2.90 Å and in all of the V1–V2 pairs at 2.93 Å.", "No state is clearly lower than this one, of those found from 45 collinear starts. The list's distances and energies, per V, are from rougher runs with fewer k-points, on the structure relaxed from parallel spins. With the two compared states relaxed and with the full k-points, this state lies 28 meV per V below parallel spins. The list leaves out further states, from −23 up.", "The electrons with a U may settle in several states, and this is the lowest that a search found in this cell. The orbitals with a U have less symmetry than the starting structure, and the atoms were free to follow. A run that starts from free atoms' orbitals, with high parallel spins, ends instead in a metal. That lies 26 meV per atom above the lowest state that a search of the orbitals finds, with both on a starting guess that a learned potential had relaxed and DFT hadn't."]}}